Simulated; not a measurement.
{"formula": "YNi", "space_group": "Pnma", "property": "surface energy and work function", "of": {"face": "(0 0 1)", "termination": "YNi, with YNi at 1.37 Å beneath it as cut"}, "method": {"name": "r²SCAN on a slab", "program": "dft", "known_error": "In our r²SCAN tests, work functions were 0.2 eV too low on average and up to 0.7 (37 faces of 16 crystals), and five elements' mean surface energies within 21% of measurement; compounds' are untested."}, "notes": ["The slab has no spin, so any moment that Ni would take up at the face is left out.", "The surface stress is rough: in our test on one face of a metal, it went from 0.8 to 1.9 N/m with the mesh and the thickness.", "The cut breaks 20.5 Y–Ni (2.87 to 3.01 Å), 20.5 Y–Y (3.56 to 3.60 Å) and 6.8 Ni–Ni (2.47 Å) bonds per nm², for the two new faces together.", "The slab is bare and stoichiometric. A learned potential (PET-OMat) chose its cut and starting positions, from which r²SCAN relaxed it. A reconstruction may have been missed, and no other thickness was tried."], "structure": {"cell": {"a": 7.184, "b": 4.072, "c": 5.493}, "sites": [["Y", "4c", 0.1803, 0.25, 0.1322], ["Ni", "4c", 0.035, 0.25, 0.6182]], "relaxed_in": "r²SCAN", "starting_structure": "a measured one from the Crystallography Open Database", "slab": {"atoms": 24, "thickness_A": 16.5, "surface_cell": {"a": 4.07, "b": 7.18, "gamma": 90.0}}}, "values": {"surface_energy_J_per_m2": 1.28, "work_function_eV": 3.01, "tensile_surface_stress_averaged_over_directions_N_per_m": 1.3, "outer_atoms_move_out_from_slab_middle_A": {"Y": -0.05, "Ni": -0.37}}, "ground_state": {"method": "r²SCAN", "program": "dft", "energy_above_hull_meV_per_atom": 0, "magnetic_order": "none"}, "run_times": {"this_property": ["The learned potential PET-OMat, first guess at the structure, which DFT may not use (8 atoms): 8 s on 4 vCPUs (AMD EPYC).", "The learned potential PET-OMat, screening and relaxations of candidate slabs, 3 runs (at most 112 atoms): from 24 s (1 face) to 2.7 min (14 faces) on 16 vCPUs, summing to 3.6 min.", "r²SCAN relaxation in a fixed cell (24 atoms, 36 k-points, cell with vacuum, 4 steps): 4 s on one H100 GPU.", "r²SCAN single point, 2 runs: 89 s (8 atoms, 1,260 k-points) and 2.1 min (24 atoms, 84 k-points, cell with vacuum) on 4 vCPUs (Intel Xeon).", "r²SCAN single point (8 atoms, 1,344 k-points): 12 s on 16 vCPUs (AMD EPYC).", "r²SCAN relaxation in a fixed cell, 2 runs (cell with vacuum, 4 steps): 14 s (16 atoms, 63 k-points) and 53 s (24 atoms, 54 k-points) on 16 vCPUs.", "r²SCAN single point, 3 runs: from 24 s (8 atoms, 1,400 k-points) to 2.0 min (24 atoms, 112 k-points, cell with vacuum) on 16 vCPUs (Intel Xeon), summing to 3.5 min.", "Together these used 2.5 vCPU-hours and 4 s of an H100.", "These runs were for 3 cuts of its faces together."]}}